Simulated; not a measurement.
{"formula": "MgIn2HfO6", "space_group": "R3", "property": "infrared spectrum", "method": {"name": "r²SCAN, from the harmonic vibrations at Γ and the Born charges", "program": "dft", "known_error": "In our tests of r²SCAN on 200 measured infrared and Raman lines of 41 crystals, half of the frequencies were within 1.6% and nine in ten within 7%, soft ones worst, but no intensity was compared with a measurement."}, "notes": ["By symmetry, the optical modes are 9A + 9E, seen in both Raman and infrared spectra.", "Only a few kinds of bond are examined in naming a mode's motion, so it may also stretch others.", "The lines are at their harmonic, transverse frequencies. Stability away from Γ wasn't calculated. Intensities are areas, averaged over directions and for a mole of the formula as it's written. A relative one has the largest as 100. Brackets give the direction of the field that is absorbed. Only the main shares of the kinetic energy are given.", "The values leave out spin–orbit coupling.", "The remaining notes are on the crystal's structure and ground state.", "The gap in r²SCAN is typically 20 to 30% too narrow, by our tests."], "caution": "Some of these results are doubtful; see the notes after them.", "structure": {"cell": {"a": 5.39, "c": 14.407}, "sites": [["Mg", "3a", 0, 0, 0], ["In", "3a", 0, 0, 0.2149], ["In", "3a", 0, 0, 0.7115], ["Hf", "3a", 0, 0, 0.5001], ["O", "9b", 0.0167, 0.7124, 0.6015], ["O", "9b", 0.0225, 0.3748, 0.7693]], "relaxed_in": "r²SCAN", "starting_structure": "a calculated one from the Alexandria database"}, "values": {"infrared_active_lines": 18, "strongest_line_cm-1": 395, "its_intensity_km_per_mol": 1610, "total_intensity_km_per_mol": 7802, "highest_polar_longitudinal_frequency_cm-1": 683, "lines": [{"frequency_cm-1": 125, "symmetry": "A (∥ c)", "relative_intensity": 0, "raman_active": true, "kinetic_energy": "In 67%, Hf 30%"}, {"frequency_cm-1": 160, "symmetry": "E (⊥ c)", "relative_intensity": 2, "raman_active": true, "kinetic_energy": "In 56%, Hf 37%"}, {"frequency_cm-1": 194, "symmetry": "A (∥ c)", "relative_intensity": 5, "raman_active": true, "kinetic_energy": "In 69%, Hf 16%"}, {"frequency_cm-1": 195, "symmetry": "E (⊥ c)", "relative_intensity": 2, "raman_active": true, "kinetic_energy": "In 71%, Hf 19%"}, {"frequency_cm-1": 258, "symmetry": "E (⊥ c)", "relative_intensity": 23, "raman_active": true, "kinetic_energy": "O 89%"}, {"frequency_cm-1": 266, "symmetry": "A (∥ c)", "relative_intensity": 86, "raman_active": true, "kinetic_energy": "O 81%"}, {"frequency_cm-1": 288, "symmetry": "E (⊥ c)", "relative_intensity": 44, "raman_active": true, "kinetic_energy": "O 67%, Mg 22%"}, {"frequency_cm-1": 308, "symmetry": "A (∥ c)", "relative_intensity": 5, "raman_active": true, "kinetic_energy": "Mg 80%", "motion": "stretches Mg–O"}, {"frequency_cm-1": 323, "symmetry": "E (⊥ c)", "relative_intensity": 37, "raman_active": true, "kinetic_energy": "Mg 57%, O 39%", "motion": "stretches Mg–O"}, {"frequency_cm-1": 383, "symmetry": "A (∥ c)", "relative_intensity": 2, "raman_active": true, "kinetic_energy": "O 99%"}, {"frequency_cm-1": 395, "symmetry": "E (⊥ c)", "relative_intensity": 100, "raman_active": true, "kinetic_energy": "O 88%"}, {"frequency_cm-1": 436, "symmetry": "E (⊥ c)", "relative_intensity": 89, "raman_active": true, "kinetic_energy": "O 92%", "motion": "stretches Hf–O and Mg–O"}, {"frequency_cm-1": 459, "symmetry": "A (∥ c)", "relative_intensity": 49, "raman_active": true, "kinetic_energy": "O 97%"}, {"frequency_cm-1": 488, "symmetry": "A (∥ c)", "relative_intensity": 3, "raman_active": true, "kinetic_energy": "O 98%", "motion": "stretches Hf–O"}, {"frequency_cm-1": 509, "symmetry": "E (⊥ c)", "relative_intensity": 21, "raman_active": true, "kinetic_energy": "O 97%"}, {"frequency_cm-1": 575, "symmetry": "A (∥ c)", "relative_intensity": 0, "raman_active": true, "kinetic_energy": "O 100%"}, {"frequency_cm-1": 583, "symmetry": "E (⊥ c)", "relative_intensity": 13, "raman_active": true, "kinetic_energy": "O 98%", "motion": "stretches Hf–O"}, {"frequency_cm-1": 669, "symmetry": "A (∥ c)", "relative_intensity": 2, "raman_active": true, "kinetic_energy": "O 100%", "motion": "stretches Hf–O"}]}, "ground_state": {"method": "r²SCAN", "program": "dft", "energy_above_hull_meV_per_atom": 59, "magnetic_order": "none"}, "notes_on_the_results": {"notes": ["The second strongest line, at 436 cm⁻¹, is 89% as strong as the strongest, so a small error could make them change places.", "The Born charges, as means over directions and each element's atoms, are 2.27 for Mg, 3.35 for In, 4.83 for Hf and −2.30 for O. A line's dipole needn't follow from the mean Born charges, since their principal values run from −3.32 to −1.53 for O."]}, "run_times": {"this_property": ["r²SCAN DFPT Γ-point phonons, permittivity and Born charges with their ground state (10 atoms, 98 k-points, further k-points of its own for the field's response): 28 s on 16 vCPUs (Intel Xeon)."]}}